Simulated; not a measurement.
{"formula": "Rh4Cu3Sb", "space_group": "I4/mmm", "property": "Mössbauer parameters", "of": {"nucleus": "121Sb"}, "method": {"name": "r²SCAN", "program": "dft", "known_error": "In our tests its isomer shifts missed 16 measured ones by 0.5 mm/s on average, and its quadrupole couplings missed 83 measured ones of various elements, three of them Sb's, by 10% in the median."}, "notes": ["The parameters are for atoms at rest. Velocities are for the γ ray of 37.13 keV. The coupling is eQVzz, for the ground level's tabulated quadrupole moment Q of −543 mb (Stone, IAEA, INDC(NDS)-0833, 2021).", "The isomer shift is against InSb, from the density at the nucleus by a straight line that is fitted to the measured shifts of 16 sites. In our tests that line put InSb itself at +0.47 mm/s, and not at zero. How well it ranks similar crystals hasn't been tested.", "Spin–orbit coupling is left out, which can move the gradients at and beside Sb. In our tests it moved some heavy elements' by next to nothing, and Bi's in Bi₂Se₃ by over half."], "values": {"sites": {"Sb": {"isomer_shift_mm_per_s": 3.22, "quadrupole_coupling_mm_per_s": -0.83, "Vzz_1e21_V_per_m2": 1.89, "asymmetry": 0, "Vzz_axis": "along c"}}}, "structure": {"cell": {"a": 4.315, "c": 11.728}, "sites": [["Rh", "8g", 0, 0.5, 0.1279], ["Cu", "2a", 0, 0, 0], ["Cu", "4e", 0, 0, 0.2438], ["Sb", "2b", 0, 0, 0.5]], "relaxed_in": "r²SCAN", "starting_structure": "a calculated one from the Alexandria database"}, "ground_state": {"method": "r²SCAN", "program": "dft", "energy_above_hull_meV_per_atom": 39, "magnetic_order": "none"}, "notes_on_the_results": {"notes": ["By Löwdin's projections, Sb's valence shell holds 1.46 s and 3.26 p electrons, of which the p orbital along the axis of Vzz holds 1.07 electrons, and the two across it 1.10 each on average. These counts move charge from anions to cations, so they compare only between sites with like neighbours, and to about 0.03 electron. In our tests an imbalance of under 0.2 electron followed the gradient poorly. In a few test crystals an s electron was worth about −19 mm/s of shift, and a p electron +1."]}, "run_times": {"this_property": ["r²SCAN single point with electric field gradients (8 atoms, 4,000 k-points): 20 s on 16 vCPUs (AMD EPYC).", "r²SCAN single point with electric field gradients (8 atoms, 1,728 k-points): 32 s on 4 vCPUs (AMD EPYC).", "r²SCAN single point (8 atoms, 864 k-points): 28 s on 4 vCPUs (AMD EPYC).", "Together these used 9.3 vCPU-minutes."]}}